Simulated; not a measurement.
{"formula": "TiO2", "space_group": "Pbcn", "property": "point defect", "of": {"defect": "interstitial Li"}, "method": {"name": "r²SCAN supercell at one k-point, searched from several starting structures in PBEsol, relaxed in VASP, given its energies by single points in our DFT code, corrected for its size, and set against HSE06's band edges", "program": "VASP 6.6.1 for the supercells' structures, with our DFT code for their energies, our DFT code for the band edges and the permittivity, and pydefect 0.10.1 for the correction", "known_error": "This sort of defect wasn't checked systematically, but donors' levels deeper than 0.1 eV were 0.4 eV from measured ones on average, and anion vacancies' 0.6 eV; formation energies were 0.5 eV off for Schottky and Frenkel pairs, nearly all in halides, and a like calculation of neutral oxygen vacancies was 0.8 eV off. All those tests but the oxygen vacancies' had VASP's energies for the supercells, and not our DFT code's. The cells weren't relaxed again in our DFT code, which would usually change the energies only slightly."}, "notes": ["Charges from +1 to −1 were calculated, in a supercell of 96 atoms whose images lie 10.6 Å apart. There, at one mean-value k-point, away from Γ, VASP relaxed eight defect structures with PBEsol, and then, with r²SCAN, the best at each charge that the defect held. A relaxation stops, often at its first step in the second functional, once it is predicted to gain under 4 meV more in the first or 8 meV in the second, and that gain is counted. One that runs out of steps may have up to 50 meV left. The size correction (after Kumagai and Oba) uses a static permittivity of 31 to 88 by axis.", "Only its likeliest places were calculated, so a lower one may have been missed. Only the nearest neighbours are listed, so longer bonds may be left out. In such a compound of Ti, HSE06's gap may be too wide as well as too narrow, and the levels' depths err with it. The edges' error also passes into the formation energies of charged states, and of those with a shallow or localised carrier.", "The remaining notes are on the crystal's structure and ground state.", "A real form can lie above another if it is made at high pressure or temperature. DFT can also misrank two forms, as r²SCAN puts rutile above anatase, and hcp Co above bcc.", "In a wide-gap oxide of Ti, V, Nb, Ta, Mo or W, the gap in r²SCAN is typically 0 to 15% below the measured edge of absorption, by our tests."], "caution": "Some of these results are doubtful; see the notes after them.", "structure": {"cell": {"a": 4.545, "b": 5.513, "c": 4.894}, "sites": [["Ti", "4c", 0, 0.1757, 0.25], ["O", "8d", 0.2289, 0.1182, 0.5808]], "relaxed_in": "r²SCAN", "starting_structure": "a measured one from the Crystallography Open Database"}, "values": {"host_band_gap_eV": 4.19, "stable_charges": [1], "further_charges_may_be_stable": true, "transition_levels": [], "formation_energy_with_fermi_level_at_valence_band_top_eV": {"+1": -2.9}, "formation_energy_with_fermi_level_in_mid_gap_eV": -0.8, "growth_for_these_energies": {"favours_the_defect": "most", "chemical_potentials_from_elements_at_0_K_eV": {"Li": -1.8}, "in_equilibrium_with": ["solid LiTi₂O₄ from the Materials Project"]}}, "ground_state": {"method": "r²SCAN", "program": "our DFT code", "energy_above_hull_meV_per_atom": 8, "magnetic_order": "none"}, "notes_on_the_results": {"notes": ["Aligned by the mean electrostatic potential, HSE06's valence-band top lies 0.61 eV below r²SCAN's, and its conduction-band bottom 0.56 eV above r²SCAN's, whose gap is 3.02 eV with the supercell's settings. Unless it is said below, a deep level stays put while those edges move, so its depth changes by that edge's shift.", "The formation energies and levels are from single points in our DFT code with r²SCAN, at the same k-point, on the structures that VASP relaxed: the perfect cell's and the defect's at charges of +1 and 0, and also as the trapped electron distorts it. The elements' energies are our DFT code's too, as the chemical potentials are. The structures, the spins, the orbitals that decide which states count and the relaxation that follows a capture are VASP's. So are r²SCAN's own gap and band edges above, and the energy by which the perfect crystal traps a carrier, which therefore compares only roughly with the energies here.", "It isn't known whether the defect can turn negative.", "At a charge of +1, it has 6 O at 1.94 to 2.00 Å. At a charge of 0 the defect has the localised electron. 59% of its orbital is on one Ti, with 8% on another Ti nearby. The first Ti's 6 bonds to O, of 1.88 to 2.07 Å, change by between −0.02 and +0.10 Å.", "From its element at 0 K, whatever else that would form, it costs 1.80 eV less.", "The following capture's numbers are only for information, and aren't settled, since the energy of one of its two charges isn't. At a charge of 0 the defect can capture a hole from the valence-band top, which frees 3.86 eV. The atoms then move, by 1.0 amu^½ Å in mass-weighted distance, and give 0.53 eV to phonons, so the emission peaks at 3.33 eV. Of that relaxation, 0.23 eV is the correction for the cell's size, mostly for the ions' polarisation beyond it. The motion and its forces are only those within the cell. By the forces that set off that motion, the phonons' mean energy is 85 meV, and so the Huang–Rhys factor is 6.3. That makes the band 0.50 eV wide at half its height in the cold, and 0.52 eV at 300 K. The two states' parabolas cross 5.2 eV up, which is the classical barrier to capture without light. Any error in HSE06's gap passes into these energies.", "An electron traps itself beside it by 0.34 eV, and in the perfect crystal by 0.24 eV, both by VASP, so the defect hardly binds it, and the energy and levels at a charge of 0 aren't counted.", "These numbers aren't settled, and are only for information. With the Fermi level at the valence-band top, the formation energy came out at 0.96 eV at a charge of 0. A localised carrier's energy is from an orbital of the distorted cell without it, and moves with its band edge from r²SCAN to HSE06. Counted from the valence-band top, the runs put the level (+1/0) at 3.86 eV.", "O₂ is taken as no richer than at 1000 K and 1 bar, and all else is at 0 K. With the Fermi level less than 2.90 eV above the valence-band top its energy is below zero, so it would form until it had pushed the Fermi level back.", "The remaining notes are on the crystal's structure and ground state.", "The crystal lies 8 meV per atom above another structure of this formula, a measured one (COD 7206075) in space group I4_1/amd."]}, "run_times": {"this_property": ["Our DFT code, r²SCAN single point, 5 runs: from 7 s (12 atoms, 72 k-points) to 4.2 min (97 atoms, 1 k-point, spin-polarised) on 4 vCPUs, summing to 12 min.", "Our DFT code, HSE06 single point with band energies (12 atoms, 54 k-points, bands at 4 k-points): 35 s on 16 vCPUs (AMD EPYC).", "Our DFT code, r²SCAN single point with band energies, 2 runs (12 atoms, 192 k-points): 8 s (bands at 4 k-points) and 10 s (bands at 18 k-points) on 4 vCPUs.", "Our DFT code, r²SCAN DFPT Γ-point phonons, permittivity and Born charges with their ground state (12 atoms, 72 k-points, further k-points of its own for the field's response): 19 s on 16 vCPUs (AMD EPYC).", "pydefect, finite-size charge corrections, 16 runs: 2 to 4 s each on 4 vCPUs (AMD EPYC), summing to 52 s.", "Its runs, timed or not, include those on the perfect crystal, and any on an element, but not those behind its hull of competing phases."]}}